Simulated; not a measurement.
{"formula": "Ba3TiO5", "space_group": "I4/mcm", "property": "relaxed structure and formation energy", "method": {"name": "r²SCAN", "program": "dft", "known_error": "On oxides and halides in our tests, it missed measured formation enthalpies by 0.07 eV per atom and volumes by 1% on average. Its competing phases and elements may have used any of our builds. Put on one zero, their energies agreed within 0.13 meV per atom in nine of ten, but about one magnetic run in fifty ended in another state."}, "notes": ["A learned potential took the relaxation's first steps, and DFT finished it. No distortion of lower symmetry was looked for, except any that an order of spins or orbitals brings, so the crystal may be unstable against one.", "The hull is built from a list of measured and predicted phases of these elements, in the same method. Most of those were relaxed by a learned potential and then loosely by DFT, which in a few left the potential's cell as it was.", "In our tests the cohesive energies of 22 transition metals missed by 0.4 eV per atom on average, and a compound carries its elements' errors in proportion.", "A label such as Ba1 counts that element's sites, in the structure's order.", "The formation energy is relative to bcc Ba, ω-Ti (lower in r²SCAN than its usual form) and O₂ molecules.", "Our list of phases has no other structure of this formula, so none was compared.", "The relaxed crystal is itself among the listed phases, one from the Materials Project.", "In a wide-gap oxide of Ti, V, Nb, Ta, Mo or W, the gap in r²SCAN is typically 0 to 15% below the measured edge of absorption, by our tests."], "values": {"formation_energy_eV_per_atom": -3.176, "energy_above_hull_meV_per_atom": 0, "cohesive_energy_eV_per_atom": 5.95, "band_gap_eV": 3.18, "gap_is_direct": true, "least_direct_gap_eV": 3.18, "density_g_per_cm3": 5.64, "volume_Å3_per_atom": 17.65, "magnetic_order": "none", "dimensions_of_bonding": 3, "is_polar": false, "nearest_neighbours_Å": {"Ti–O": 1.81, "Ba–O": 2.65}, "neighbours": {"Ba1": "10 O (2 at 2.97 and 8 at 3.03 Å)", "Ba2": "8 O (2 at 2.65, 2 at 2.68 and 4 at 3.00 Å)", "Ti": "4 O at 1.81 Å [TiO₄ tetrahedron, angles 105 to 112°]", "O1": "6 Ba (4 at 2.68 and 2 at 2.97 Å)", "O2": "1 Ti at 1.81 Å and 5 Ba (1 at 2.65, 2 at 3.00 and 2 at 3.03 Å)"}, "shortest_distances_of_other_pairs_Å": {"Ba–Ti": 3.51, "Ba–Ba": 3.72}, "lowest_mixture_of_other_formulas": [{"formula": "Ba2TiO4", "space_group": "P2_1/c", "share_of_atoms": 0.778, "formation_energy_eV_per_atom": -3.286, "structure_is_from": "the Materials Project"}, {"formula": "BaO", "space_group": "Fm-3m", "share_of_atoms": 0.222, "formation_energy_eV_per_atom": -2.759, "structure_is_from": "the Materials Project"}], "energy_above_that_mixture_meV_per_atom": -7}, "structure": {"cell": {"a": 7.31, "c": 11.895}, "sites": [["Ba", "4a", 0, 0, 0.25], ["Ba", "8h", 0.1799, 0.6799, 0], ["Ti", "4b", 0, 0.5, 0.25], ["O", "4c", 0, 0, 0], ["O", "16l", 0.1391, 0.6391, 0.3427]], "relaxed_in": "r²SCAN", "before_relaxation": {"source": "a calculated one from the Materials Project", "space_group": "I4/mcm", "cell": {"a": 7.353, "c": 11.944}, "sites": [["Ba", "4a", 0, 0, 0.25], ["Ba", "8h", 0.1787, 0.6787, 0], ["Ti", "4b", 0, 0.5, 0.25], ["O", "4c", 0, 0, 0], ["O", "16l", 0.1388, 0.6388, 0.3428]]}}, "notes_on_the_results": {"notes": ["Through its 10 O, Ba1 shares faces with 8 Ba, edges with 4 Ba and 4 Ti, and corners with 10 Ba. Through its 8 O, Ba2 shares faces with 9 Ba, edges with 2 Ti, and corners with 6 Ba and 2 Ti. Through its 4 O, Ti shares edges with 8 Ba, and corners with 4 Ba.", "No moments survive from a start with parallel spins.", "The band gap is direct, at the zone-boundary point k = (0, 0, 1). The valence bands are as high at Γ, to within 0.01 eV. Here k is in the reciprocal axes of the conventional cell."]}, "run_times": {"relaxation_and_ground_state": ["The learned potential PET-MAD, first guess at the structure, which DFT may not use (18 atoms): 17 s on 4 vCPUs (AMD EPYC).", "r²SCAN single point, 2 runs (18 atoms): 8 s (5×5×5 k-mesh) and 16 s (32 k-points, spin-polarised) on 4 vCPUs (AMD EPYC).", "r²SCAN relaxation (18 atoms, 32 k-points, 4 steps): 8 s on 4 vCPUs (AMD EPYC).", "r²SCAN single point with band energies (18 atoms, 32 k-points, bands at 43 k-points): 7 s on 16 vCPUs (AMD EPYC).", "r²SCAN single point with band energies, 4 runs (18 atoms, 32 k-points): from 7 s (bands at 10 k-points) to 12 s (bands at 18 k-points) on 4 vCPUs (AMD EPYC), summing to 36 s.", "Together these used 7.5 vCPU-minutes."]}}